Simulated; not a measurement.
{"formula": "Bi2Fe4O9", "space_group": "Pbam", "property": "electric field gradients and quadrupole couplings", "method": {"name": "r²SCAN+U (U = 2.5 eV on Fe)", "program": "dft", "known_error": "In our tests on 74 crystals, none a known magnet or with a U, 83 quadrupole couplings lay typically 10% from the measured ones, but small ones can be far off, and in four salts with nearly degenerate d orbitals Fe's Mössbauer splittings were mostly 1.6 to 3 times too large."}, "notes": ["The gradients are for atoms at rest. Vzz is the tensor's principal value of largest size. A coupling is the size of eQVzz/h, for the isotope's tabulated quadrupole moment Q (Stone, IAEA, INDC(NDS)-0833, 2021, and for Bi arXiv:2503.19488). A site's number counts its element's sites in the structure's order. The gradients are calculated with harder PAW data than usual, which can change the gradients at elements other than Bi by about a tenth.", "Spin–orbit coupling is left out, which can move the gradients at and beside Bi. In our tests it moved some heavy elements' by next to nothing, and Bi's in Bi₂Se₃ by over half.", "The remaining notes are on the crystal's structure and ground state.", "In our tests on oxides, the gap in r²SCAN with a U missed measured ones by 0.5 eV on average, and was about as often too wide as too narrow.", "r²SCAN+U can choose the wrong magnetic order, or give one to a crystal that really has none."], "caution": "Some of these results are doubtful; see the notes after them.", "values": {"sites": {"Bi": {"Vzz_1e21_V_per_m2": -55.1, "asymmetry": 0.04, "isotope": "209Bi", "quadrupole_coupling_size_MHz": 562, "highest_NQR_line_MHz": 93.7}, "Fe1": {"Vzz_1e21_V_per_m2": -2.09, "asymmetry": 0.29}, "Fe2": {"Vzz_1e21_V_per_m2": -5.24, "asymmetry": 0.02}, "O1": {"Vzz_1e21_V_per_m2": 4.05, "asymmetry": 0.46, "isotope": "17O", "quadrupole_coupling_size_MHz": 2.51, "highest_NQR_line_MHz": 0.724}, "O2": {"Vzz_1e21_V_per_m2": 4.0, "asymmetry": 0.86, "isotope": "17O", "quadrupole_coupling_size_MHz": 2.48, "highest_NQR_line_MHz": 0.67}, "O3": {"Vzz_1e21_V_per_m2": -4.69, "asymmetry": 0.49, "isotope": "17O", "quadrupole_coupling_size_MHz": 2.9, "highest_NQR_line_MHz": 0.835}, "O4": {"Vzz_1e21_V_per_m2": -5.56, "asymmetry": 0.8, "isotope": "17O", "quadrupole_coupling_size_MHz": 3.44, "highest_NQR_line_MHz": 0.94}}}, "structure": {"cell": {"a": 8.036, "b": 8.462, "c": 6.036}, "sites": [["Bi", "4g", 0.1796, 0.3245, 0], ["Fe", "4e", 0, 0, 0.2592], ["Fe", "4h", 0.1474, 0.6637, 0.5], ["O", "2d", 0, 0.5, 0.5], ["O", "4g", 0.1503, 0.0692, 0], ["O", "4h", 0.134, 0.0931, 0.5], ["O", "8i", 0.1304, 0.7938, 0.2415]], "relaxed_in": "r²SCAN+U (U = 2.5 eV on Fe)", "starting_structure": "a calculated one from the Materials Project"}, "ground_state": {"method": "r²SCAN+U", "program": "dft", "energy_above_hull_meV_per_atom": 0, "magnetic_order": "antiferromagnetic"}, "notes_on_the_results": {"notes": ["Among the atoms of Bi, Vzz lies along 4 different directions.", "By Löwdin's projections, Bi's p orbital along the axis of Vzz holds 0.70 electrons, and the two across it 0.52 each on average. These counts move charge from anions to cations, so they compare only between sites with like neighbours, and to about 0.03 electron. In our tests an imbalance of under 0.2 electron followed the gradient poorly.", "The gradients are those of the magnetic state, whose order, uneven filling of the orbitals or slight distortion can give a site a gradient or an asymmetry that the structure's symmetry forbids. Where it makes a site's atoms differ, the largest is given. Vzz runs from −55.1 to −52.0 at Bi, from +3.81 to +4.00 at O2, from −4.69 to −4.55 at O3 and from −5.56 to +5.49 at O4. An NQR line leaves out the hyperfine field of that order, which would split it.", "Where the asymmetry is near 1, Vzz's sign and axis say little.", "The remaining notes are on the crystal's structure and ground state.", "The crystal's relaxation began in space group Pnma with 60 atoms in the primitive cell, and ended within 0.03 Å of the higher symmetry of space group Pbam.", "In its magnetic order, a distortion shifts atoms by up to 0.01 Å, which is averaged out in the structure that is given."]}, "run_times": {"this_property": ["r²SCAN+U single point with electric field gradients (120 atoms, 45 k-points, spin-polarised, 800 eV cutoff): 14 min on 32 vCPUs (Intel Xeon).", "r²SCAN+U single point (120 atoms, 45 k-points, spin-polarised): 9.2 min on 32 vCPUs (AMD EPYC).", "Together these used 12 vCPU-hours."]}}